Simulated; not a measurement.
{"formula": "Ca3Cu3Ag", "space_group": "C2/m", "property": "plasma frequency and Fermi velocity", "method": {"name": "r²SCAN", "program": "The DFT code and BoltzTraP2 26.3.1", "known_error": "In our tests on 28 metals, its plasma frequencies missed the measured ones by 13% in the median and were mostly too high, most of all in the magnets Fe and FeSn, at 1.7 and 2.6 times the measured."}, "notes": ["BoltzTraP2 interpolated the bands from 4591 irreducible k-points. The sums over the Fermi surface are at 300 K, without spin–orbit coupling. The plasma frequency is Drude's, unscreened. All electrons are taken to have one mean free path λ, which isn't calculated. Correlations that make electrons heavier are left out."], "structure": {"cell": {"a": 10.76, "b": 4.287, "c": 14.468, "beta": 109.86}, "sites": [["Ca", "4i", 0.0317, 0, 0.3845], ["Ca", "4i", 0.1075, 0, 0.924], ["Ca", "4i", 0.2463, 0, 0.2315], ["Cu", "4i", 0.3809, 0, 0.4615], ["Cu", "4i", 0.4076, 0, 0.9231], ["Cu", "4i", 0.4574, 0, 0.7727], ["Ag", "4i", 0.2586, 0, 0.6021]], "relaxed_in": "r²SCAN", "starting_structure": "a calculated one from the Alexandria database"}, "values": {"plasma_frequency_eV": 3.87, "rms_fermi_velocity_1e5_m_per_s": 5.16, "resistivity_times_mean_free_path_1e-16_ohm_m2": 18.6, "lowest_plasma_frequency_eV": 3.33, "highest_plasma_frequency_eV": 4.42, "resistivity_times_mean_free_path_along_best_axis_1e-16_ohm_m2": 15.9, "resistivity_times_mean_free_path_along_worst_axis_1e-16_ohm_m2": 23.1}, "ground_state": {"method": "r²SCAN", "program": "dft", "energy_above_hull_meV_per_atom": 39, "magnetic_order": "none"}, "notes_on_the_results": {"notes": ["The plasma frequency is 4.42 eV at 3° from the normal to the ab plane, 3.78 along b and 3.33 at 3° from a, with a root mean square of 3.87. On their own k-mesh, these sums have 0.48 states per eV and atom at the Fermi level.", "The resistivity times λ is 15.9 × 10⁻¹⁶ Ω m² at 8° from the normal to the ab plane, 18.0 along b and 23.1 at 8° from a, with a harmonic mean of 18.6."]}, "run_times": {"this_property": ["r²SCAN single point with band energies, 15 runs (14 atoms, 144 k-points): from 22 s (bands at 216 k-points) to 61 s (bands at 752 k-points) on 16 vCPUs (AMD EPYC), summing to 9.7 min.", "BoltzTraP2, band interpolation and Boltzmann transport, 4 runs (14 atoms, 8 bands): from 4 s (82 irreducible k-points) to 12 s (1,504 irreducible k-points) on 4 vCPUs (Intel Xeon), summing to 25 s.", "BoltzTraP2, band interpolation and Boltzmann transport (14 atoms, 8 bands, 4,591 irreducible k-points): 66 s on 32 vCPUs (AMD EPYC).", "Together these used 3.2 vCPU-hours."]}}